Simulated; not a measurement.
{"formula": "Y6Ru5Rh", "space_group": "Cmmm", "property": "core-level shift in X-ray photoemission", "of": {"line": "Rh 3d", "reference": "rhodium, in space group 225"}, "method": {"name": "r²SCAN without spin–orbit coupling, with a core electron lifted to the Fermi level on one atom in a supercell of 72 atoms, and the valence electrons relaxed (ΔSCF). Our own script subtracts the reference crystal's result", "program": "VASP 6.6.1", "known_error": "In our tests on 43 lines of metals it missed the measured shifts by 0.3 eV on average, and Pd's and Pt's in intermetallics were about 0.6 too high."}, "notes": ["A positive shift is a higher binding energy than the reference's. The initial-state part is from the level's depth in the ground state, and the screening part is positive where the hole is screened less well than in the reference. Satellites, vibrations and surfaces are left out.", "The level's depth is from the crystal's own cell, and the screening part from two runs of the supercell with the same settings, with the hole and without. There the hole's atom is a species of its own, and the others may have softer PAW files.", "The reference was calculated at its measured structure."], "structure": {"cell": {"a": 4.799, "b": 14.394, "c": 6.797}, "sites": [["Y", "4k", 0, 0, 0.2484], ["Y", "8n", 0, 0.3326, 0.2491], ["Ru", "2b", 0.5, 0, 0], ["Ru", "4i", 0, 0.166, 0], ["Ru", "4j", 0, 0.1664, 0.5], ["Rh", "2c", 0.5, 0, 0.5]], "relaxed_in": "r²SCAN", "starting_structure": "a calculated one from the Alexandria database"}, "values": {"binding_energy_from_the_fermi_level_eV": 306.52, "binding_energy_shift_eV": -0.68, "initial_state_part_eV": -1.04, "screening_part_eV": 0.35, "counted_from": "the Fermi level", "reference_counted_from": "the Fermi level"}, "ground_state": {"method": "r²SCAN", "program": "our DFT code", "energy_above_hull_meV_per_atom": 21, "magnetic_order": "none"}, "run_times": {"this_property": ["VASP, r²SCAN ground state with its core levels, 2 runs: 19 s (1 atom, 25×25×25 k-mesh) and 6.7 min (12 atoms, 384 k-points) on 16 vCPUs (AMD EPYC).", "VASP, r²SCAN ΔSCF core-level binding energy from a ground state and a core-hole run, 2 runs: 7.0 min (27 atoms, 4×4×4 k-mesh) and 46 min (72 atoms, 3×3×3 k-mesh) on 16 vCPUs (AMD EPYC).", "Together these used 16 vCPU-hours.", "Its runs, timed or not, include those on its reference."]}}